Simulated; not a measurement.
{"material": "amorphous SiO₂/largely crystalline HfO₂ with an oxide layer of 75% Lu and 25% Gd", "family": "dipole layers between amorphous silica and largely crystalline hafnia", "design": {"dopant": "Lu", "codopant": "Gd", "share": 25}, "added_cations_1e14_per_cm2": {"Gd": 1.81, "Lu": 5.44}, "method": "Learned potentials made this structure. NEP89 quenched the two films, and PET-MAD relaxed them, and then, with every mass set to 25 u, melted the middle of the stack at 5000 K, held it at 3200 K for 4.5 ps, cooled it to 1400 K in 9 ps and then to 100 K, and relaxed it. r²SCAN in VASP at 420 eV (PAW, Γ point, dipole correction) then relaxed it for up to 12 steps, towards 0.12 eV/Å. Atoms tagged 0 stayed where the potentials put them, and those tagged 2 moved as one body. A threshold shift is the vacuum step of a blank, which is the same stack with a layer of HfO₂, less this stack's. The learned potential is poor for open 4f shells, so it melted Y in place of Gd, and only the DFT relaxation tells the two apart. There Gd is trivalent, with its 4f electrons held in the core, so their levels are left out of the gap. Our DFT code has no PAW file of Eu, Gd or Yb with 4f in the core, so VASP calculated these cells. The undoped ones are our DFT code's.", "check_against_measurements": "This method missed its check: for six elements, differences between mean shifts were 0.32 V off, where 0.25 was allowed and predicting no change gives 0.44. That supports a large change's direction, and not its size. The other quantities are unchecked. Measured with Gd alone, in other stacks: about −0.35 V from a cap of unknown dose, though +0.11 V without the gate's silicon overlayer (Caraveo-Frescas et al., Applied Physics Letters, 2012). No measured shift was compared for Lu.", "limits": "There is no silicon channel, gate metal or fixed charge, and the layer was put at the interface by hand. The potentials have no explicit long-range electrostatics. PET-MAD's energies favour large dipoles more than r²SCAN's do, so it probably exaggerates differences between layers. The slab's free faces can set its gap. The melt's height is fixed by an assumed volume for each oxide, which the added thickness mostly repeats.", "note": "This is one small glass. Its step scatters from glass to glass by 0.6 to 1.2 V, depending on the layer, so only the mean of many is a prediction. A state's shares are of its weight inside VASP's PAW spheres, and another division would give other shares.", "zero_of_the_shifts": "The blank only adds HfO₂ to HfO₂, which should shift nothing, yet its vacuum step lies 0.26 ± 0.05 V from that of the stack with no layer, for an unknown cause. So the zero of these shifts is unsure by about that much, and those from the blank were mostly more negative than the measured ones.", "threshold_shift_of_all_cells_V": {"mean": -0.373, "standard_error": 0.072, "cells": 128, "mean_from_the_stack_with_no_layer": -0.108}, "r2SCAN": {"vacuum_step_hafnia_less_silica_eV": -1.359, "slab_gap_eV": 4.235, "highest_filled_state_shares": {"O": 0.9, "Si": 0.0, "Hf": 0.04, "Lu": 0.05, "Gd": 0.01}, "lowest_empty_state_shares": {"O": 0.14, "Si": 0.0, "Hf": 0.85, "Lu": 0.0, "Gd": 0.0}, "threshold_shift_V": 0.188, "largest_force_left_eV_per_angstrom": 0.47, "dopants": {"Gd": {"effective_coordination_number": 4.34, "oxygen_bond_angstrom": 2.238, "share_of_its_oxygens_on_Si": 0.7, "share_of_its_oxygens_on_Hf": 0.3}, "Lu": {"effective_coordination_number": 5.21, "oxygen_bond_angstrom": 2.178, "share_of_its_oxygens_on_Si": 0.27, "share_of_its_oxygens_on_Hf": 0.77}}, "Si_O_Si_bridges": 43, "oxygens_on_one_Si": 10, "O_O_bonds": 0}, "structure_from_the_learned_potentials": {"cell_angstrom": [10.5, 10.5, 29.0], "elements": "O O O O O Si Si O O O O O O O Si O O Si O O O Si Si Si Si O O Si O O O Si O Si O O O O O O O Si O O O Si O Si O O Si Si O O Si O Si O O Si Si O O O Si O Si O O Si O Si Hf Hf Hf Hf Hf O O O O Hf O O Hf O Hf Hf Hf O O O O Hf O Hf O O O O O O O O O O O O O O O Hf Hf O Hf O Hf O O O Hf O Hf O O O O Hf O Hf O Hf Hf Hf O O O O O O O O O Hf O Lu O O O O Lu Lu Lu O Lu Lu O O Gd Gd O O O O", "tags": "11101111001111100001111010001011000001101101100001000001001011000110000121212121212221212211122211122221221121121221221211112211111121221221221111111111111111111111", "positions_angstrom": [[0.236, 4.391, 12.086], [2.574, 7.834, 10.505], [3.311, 1.403, 12.444], [6.349, 4.383, 5.781], [6.99, 9.096, 9.163], [1.779, 4.712, 11.734], [3.904, 2.761, 13.104], [4.576, 6.797, 12.109], [3.03, 7.819, 6.133], [0.044, 4.913, 8.511], [10.379, 0.262, 10.053], [9.517, 3.721, 14.374], [6.61, 5.844, 13.715], [3.81, 8.241, 18.028], [3.085, 7.376, 11.962], [4.617, 9.996, 6.302], [5.6, 1.878, 5.787], [1.66, 4.864, 8.568], [2.139, 3.711, 7.535], [2.094, 4.63, 10.133], [7.607, 8.497, 11.875], [7.937, 2.518, 10.775], [2.506, 9.048, 9.441], [7.954, 4.515, 6.045], [5.37, 6.834, 13.593], [3.749, 8.804, 8.482], [10.024, 2.492, 7.467], [2.183, 3.877, 5.914], [4.229, 6.357, 14.676], [4.959, 3.397, 7.86], [8.19, 0.972, 11.298], [9.798, 3.306, 12.837], [3.728, 3.622, 5.484], [8.817, 10.15, 6.181], [9.662, 0.844, 5.45], [1.021, 2.878, 5.319], [1.15, 9.013, 8.48], [8.242, 3.379, 12.168], [7.055, 6.817, 9.734], [2.187, 6.271, 7.972], [10.366, 1.854, 12.364], [3.839, 0.75, 11.041], [5.723, 0.973, 8.26], [9.407, 8.394, 9.874], [2.653, 10.406, 10.298], [6.803, 7.678, 8.332], [1.872, 5.429, 5.506], [10.202, 9.527, 8.964], [5.679, 7.827, 7.163], [2.69, 8.445, 13.098], [5.149, 3.364, 6.233], [10.038, 2.383, 5.839], [9.385, 9.998, 7.682], [8.171, 4.303, 7.66], [5.798, 0.552, 6.678], [4.099, 2.025, 10.027], [9.48, 3.697, 8.409], [8.848, 3.365, 5.299], [6.578, 2.779, 9.989], [4.233, 8.568, 6.968], [7.808, 8.229, 10.338], [9.141, 3.044, 9.83], [7.244, 10.468, 6.298], [8.555, 5.945, 5.528], [9.135, 7.288, 6.248], [5.115, 10.371, 11.386], [5.33, 2.325, 9.043], [8.223, 7.359, 7.607], [0.26, 7.228, 6.426], [1.817, 6.752, 6.461], [8.934, 8.699, 5.446], [9.809, 0.522, 11.566], [0.888, 1.344, 23.265], [4.924, 4.794, 19.644], [3.482, 3.094, 22.18], [0.062, 8.496, 19.678], [8.73, 6.594, 22.157], [6.194, 3.216, 19.326], [2.366, 4.843, 21.884], [6.161, 6.373, 19.44], [7.611, 4.845, 21.872], [2.297, 3.098, 18.226], [4.853, 3.098, 23.653], [7.295, 10.089, 23.69], [6.147, 1.343, 23.276], [9.034, 10.063, 19.96], [3.483, 6.596, 22.177], [5.135, 1.374, 15.964], [8.728, 10.094, 22.156], [2.039, 3.092, 23.701], [1.895, 3.593, 16.241], [2.191, 6.428, 16.245], [1.018, 6.738, 19.774], [6.148, 4.844, 23.273], [10.097, 3.094, 23.632], [0.892, 4.842, 23.267], [1.142, 10.162, 19.8], [10.005, 6.978, 15.235], [0.967, 3.086, 19.754], [4.892, 1.35, 21.695], [4.893, 8.344, 21.693], [7.296, 6.594, 23.688], [2.038, 6.595, 23.694], [3.805, 10.193, 19.836], [7.612, 8.344, 21.869], [10.139, 1.348, 21.675], [3.769, 10.266, 16.255], [8.956, 3.176, 19.983], [10.14, 8.348, 21.677], [1.103, 4.958, 18.122], [3.68, 3.111, 20.049], [6.149, 8.342, 23.272], [10.272, 8.626, 16.323], [7.296, 3.095, 23.69], [0.891, 8.345, 23.264], [3.7, 6.549, 20.028], [3.481, 10.097, 22.176], [4.852, 10.097, 23.648], [1.211, 9.119, 15.062], [2.037, 10.095, 23.697], [2.688, 10.236, 18.126], [8.938, 6.442, 20.045], [5.206, 1.362, 19.519], [6.308, 10.148, 19.738], [10.098, 6.595, 23.631], [4.852, 6.596, 23.653], [6.212, 3.347, 16.154], [5.245, 8.343, 19.454], [1.314, 8.583, 17.813], [2.424, 6.665, 18.304], [9.003, 4.824, 17.666], [10.208, 4.81, 19.596], [8.729, 3.095, 22.157], [10.394, 1.338, 19.541], [2.364, 1.347, 21.882], [10.14, 4.843, 21.679], [6.646, 8.394, 17.955], [2.367, 8.348, 21.884], [4.89, 4.849, 21.694], [6.424, 1.042, 17.625], [10.096, 10.1, 23.63], [7.611, 1.344, 21.878], [3.9, 1.676, 17.949], [7.864, 10.066, 18.12], [5.378, 3.198, 12.687], [7.706, 2.968, 17.861], [9.293, 8.2, 18.138], [8.73, 9.806, 16.273], [2.787, 3.915, 12.7], [5.449, 8.416, 14.012], [3.314, 8.384, 15.224], [6.427, 9.933, 12.887], [7.86, 6.638, 18.262], [10.02, 9.773, 12.52], [3.663, 4.672, 15.783], [0.256, 4.997, 16.065], [3.94, 2.681, 14.756], [3.768, 4.856, 17.943], [0.47, 8.097, 13.309], [6.923, 3.777, 14.039], [1.351, 1.298, 17.948], [9.038, 1.345, 18.07], [6.242, 0.881, 14.484], [1.875, 6.262, 12.273]]}, "structure_after_r2SCAN": {"cell_angstrom": [10.5, 10.5, 29.0], "elements": "O O O O O Si Si O O O O O O O Si O O Si O O O Si Si Si Si O O Si O O O Si O Si O O O O O O O Si O O O Si O Si O O Si Si O O Si O Si O O Si Si O O O Si O Si O O Si O Si Hf Hf Hf Hf Hf O O O O Hf O O Hf O Hf Hf Hf O O O O Hf O Hf O O O O O O O O O O O O O O O Hf Hf O Hf O Hf O O O Hf O Hf O O O O Hf O Hf O Hf Hf Hf O O O O O O O O O Hf O Lu O O O O Lu Lu Lu O Lu Lu O O Gd Gd O O O O", "tags": "11101111001111100001111010001011000001101101100001000001001011000110000121212121212221212211122211122221221121121221221211112211111121221221221111111111111111111111", "positions_angstrom": [[-0.01, 4.555, 11.95], [2.528, 7.761, 10.416], [3.071, 1.477, 12.316], [6.349, 4.383, 5.781], [7.002, 9.107, 9.151], [1.571, 4.776, 11.678], [3.608, 2.828, 13.007], [4.456, 6.812, 12.098], [3.03, 7.819, 6.133], [0.044, 4.913, 8.511], [10.338, 0.299, 10.016], [9.254, 3.819, 14.217], [6.461, 5.944, 13.769], [3.299, 8.224, 17.533], [2.976, 7.396, 11.91], [4.617, 9.996, 6.302], [5.6, 1.878, 5.787], [1.66, 4.864, 8.568], [2.139, 3.711, 7.535], [2.05, 4.614, 10.135], [7.574, 8.492, 11.876], [7.823, 2.54, 10.689], [2.493, 9.019, 9.418], [7.954, 4.515, 6.045], [5.217, 6.923, 13.596], [3.749, 8.804, 8.482], [10.024, 2.492, 7.467], [2.183, 3.877, 5.914], [4.034, 6.473, 14.644], [4.959, 3.397, 7.86], [8.089, 1.005, 11.208], [9.591, 3.42, 12.694], [3.728, 3.622, 5.484], [8.817, 10.15, 6.181], [9.662, 0.844, 5.45], [1.021, 2.878, 5.319], [1.15, 9.013, 8.48], [8.042, 3.44, 12.053], [7.041, 6.828, 9.736], [2.187, 6.271, 7.972], [10.242, 2.003, 12.235], [3.735, 0.762, 11.008], [5.723, 0.973, 8.26], [9.416, 8.394, 9.905], [2.594, 10.347, 10.303], [6.803, 7.678, 8.332], [1.872, 5.429, 5.506], [10.202, 9.527, 8.964], [5.679, 7.827, 7.163], [2.513, 8.496, 12.978], [5.149, 3.364, 6.233], [10.038, 2.383, 5.839], [9.385, 9.998, 7.682], [8.171, 4.303, 7.66], [5.798, 0.552, 6.678], [3.983, 1.983, 9.938], [9.48, 3.697, 8.409], [8.848, 3.365, 5.299], [6.45, 2.825, 9.975], [4.233, 8.568, 6.968], [7.792, 8.237, 10.339], [9.075, 3.037, 9.8], [7.244, 10.468, 6.298], [8.555, 5.945, 5.528], [9.135, 7.288, 6.248], [5.038, 10.463, 11.445], [5.252, 2.309, 9.023], [8.223, 7.359, 7.607], [0.26, 7.228, 6.426], [1.817, 6.752, 6.461], [8.934, 8.699, 5.446], [9.714, 0.623, 11.492], [0.301, 1.366, 22.809], [4.378, 4.783, 19.213], [2.896, 3.116, 21.724], [-0.49, 8.508, 19.249], [8.144, 6.616, 21.701], [5.621, 3.2, 19.016], [1.779, 4.864, 21.429], [5.604, 6.366, 18.909], [7.024, 4.866, 21.417], [1.775, 3.123, 17.811], [4.266, 3.12, 23.198], [6.709, 10.11, 23.234], [5.561, 1.364, 22.821], [8.479, 10.063, 19.531], [2.897, 6.617, 21.722], [4.746, 1.446, 15.739], [8.142, 10.115, 21.7], [1.453, 3.113, 23.246], [1.363, 3.645, 15.872], [1.714, 6.432, 15.846], [0.458, 6.758, 19.384], [5.561, 4.865, 22.818], [9.511, 3.115, 23.176], [0.305, 4.863, 22.811], [0.581, 10.181, 19.393], [9.596, 7.075, 14.894], [0.377, 3.109, 19.283], [4.306, 1.372, 21.239], [4.306, 8.366, 21.238], [6.71, 6.616, 23.232], [1.452, 6.616, 23.238], [3.245, 10.186, 19.4], [7.025, 8.365, 21.414], [9.553, 1.369, 21.22], [3.402, 10.331, 15.959], [8.385, 3.228, 19.562], [9.554, 8.37, 21.221], [0.616, 5.011, 17.759], [3.07, 3.182, 19.627], [5.562, 8.363, 22.816], [9.792, 8.729, 15.944], [6.709, 3.117, 23.234], [0.305, 8.367, 22.809], [3.155, 6.576, 19.584], [2.894, 10.119, 21.721], [4.265, 10.119, 23.193], [0.9, 9.117, 14.863], [1.45, 10.116, 23.242], [2.168, 10.276, 17.702], [8.359, 6.488, 19.593], [4.684, 1.338, 19.147], [5.742, 10.11, 19.358], [9.512, 6.617, 23.176], [4.265, 6.617, 23.198], [5.886, 3.362, 15.974], [4.706, 8.33, 19.002], [0.801, 8.578, 17.476], [1.882, 6.685, 17.926], [8.517, 4.874, 17.289], [9.669, 4.864, 19.174], [8.142, 3.116, 21.701], [9.893, 1.339, 19.123], [1.778, 1.368, 21.426], [9.553, 4.864, 21.223], [6.127, 8.439, 17.531], [1.78, 8.369, 21.428], [4.304, 4.87, 21.238], [5.96, 1.086, 17.374], [9.509, 10.121, 23.175], [7.025, 1.365, 21.423], [3.396, 1.716, 17.593], [7.359, 10.078, 17.72], [5.016, 3.428, 12.57], [7.239, 2.998, 17.646], [8.776, 8.226, 17.691], [8.206, 9.864, 15.863], [2.427, 3.972, 12.787], [5.306, 8.512, 13.94], [3.011, 8.416, 15.089], [6.397, 9.959, 12.881], [7.328, 6.682, 17.781], [9.875, 9.924, 12.498], [3.096, 4.765, 15.399], [-0.208, 5.106, 15.744], [3.588, 2.724, 14.64], [3.248, 4.844, 17.52], [0.214, 8.075, 13.06], [6.643, 3.805, 13.937], [0.856, 1.306, 17.541], [8.548, 1.354, 17.673], [5.9, 1.042, 14.26], [1.736, 6.31, 12.2]]}, "run_times": ["melt and quench of 2 cells with the learned potential PET-MAD, 64 runs (164 atoms): 4,223 to 5,994 s each on 4 vCPUs (AMD EPYC).", "r²SCAN relaxation in VASP, 128 runs (164 atoms): 2,207 to 19,687 s each on 16 vCPUs (AMD EPYC, Intel Xeon).", "HSE06 single point in VASP, 4 runs (164 atoms): 1,446 to 2,193 s each on 16 vCPUs (AMD EPYC)."]}